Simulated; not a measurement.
{"film": "amorphous In–Ga–Zn oxide (In:Ga:Zn = 2:1:1)", "defect": "one added H", "method": "Plane-wave PAW DFT in VASP 6.6.1, with the potentials In_d, Ga_d_GW, Zn, O and H, at 450 eV, in a periodic amorphous cell of about 72 metal atoms, made self-consistent at the one k-point (¼, ¼, ¼). Each run begins with a rough one in PBEsol, which in a charged cell gives a BRMIX warning, as it starts from neutral atoms. Every run is a single point at a structure that r²SCAN relaxed in our DFT code, in a cell that a learned potential had quenched. A defect's structure is a minimum from a search about one site. It needn't be the lowest there, nor its charge the stable one. The cell has one defect for about 100 O, and a uniform background cancels any charge. Its O are matched to the perfect film's by the least movement, which also names any vacant site, and a distance from the defect is from the nearest of that site and its H. r²SCAN and LAK are meta-GGAs, and HSE06 is a screened hybrid. A shift is a core electron's binding energy, as XPS sees it, less its element's mean in the perfect cell. An initial-state shift has no hole, and is that of the depth of r²SCAN's 1s level, for the metals too. A shift with the hole comes from the cost in total energy of taking an electron from one atom's O 1s, In 3d, Ga 2p or Zn 2p shell and out of the cell, while the valence electrons relax, without spin, and the atoms and the other core electrons are held. That cost less the 1s level's depth is set against its mean over eight O, or two atoms of that metal, drawn at random from the perfect cell, and the difference is added to the initial-state shift. A defect's cell is aligned with the perfect one on the levels of the half of the atoms that lie furthest from the defect. The atoms described are any hydroxyl's O, the nearest metal to any H on metal and, where electrons are trapped, the nearby metal or pair of metals whose spheres gain most s electrons in r²SCAN. Beside an H, those must also match the metals that hold the electrons in our DFT code. If that leaves no O or no metal, the most changed one is added, which is that within 4 Å whose 1s level the defect moves most, up or down. In, Ga and Zn count as bonded to O within 2.65, 2.35 and 2.5 Å, and to H within 2.45, 2.2 and 2.25, and H to O within 1.3.", "film's_making": "The film is modelled by 8 cubic, periodic and stoichiometric cells of 171 atoms, with no surface and no hydrogen of their own. A learned potential cooled each from a melt, at 10 K/ps from 1,900 to 700 K, at no pressure. r²SCAN relaxed the cells to zero pressure, though a cube keeps a shear stress of about 1 GPa, and aged them: it put a vacancy (neutral, and +2) or a proton at each O, or a hydride beside each metal atom, relaxed, undid that and relaxed again, and kept any form that was over 0.04 eV lower with no O–O or metal–metal bond. A wider search can still find lower ones. A sputtered or ALD film isn't made so, and its structure may differ.", "known_errors": "An initial-state shift can have the wrong sign beside a defect: in our first 450 or so defects, r²SCAN's hole added 0.4 to 1.0 eV at a hydroxyl, and took 0.3 to 1.0 eV from a metal with trapped electrons, 0.2 ± 0.1 from a hydride's metal and 0.1 ± 0.2 from an O beside a vacancy. Beside a charged defect that was alone, with no free carriers, the shifts would be roughly 0.2 eV higher for each positive charge and lower for each negative one, which can be 100% of them, and that isn't added. The few drawn atoms leave the zero of the shifts with a hole unsure by about 0.04 eV, or 8% of a shift of 0.5 eV. In five defects' cells, a cutoff of 600 eV or four k-points moved r²SCAN's shifts by at most 0.01 eV, or 2% of their mean size. Between gases, such shifts were within about 5% of those of PySCF with all electrons, though each metal had only two or three gases. No larger cell was tried, and no second code has repeated a film.", "lab_check": "Against hydroxyls' measured O 1s shifts in eight crystalline hydroxides and oxyhydroxides, r²SCAN's were 14% (0.16 eV) off on average, mostly too small, which passes our bar of 25%. LAK's and HSE06's were 12% off. In amorphous InGaZnO₄, ZnGa₂O₄ and ZnAl₂O₄, seven separations of O 1s from a metal's line, less the same in that metal's own oxide, were 92% (0.23 eV) off in r²SCAN, which misses that bar, though the sources themselves scatter by 0.1 to 0.3 eV. The shifts of metal–metal bonds in GaSe and InSe had the right sign and were 33% too small, but are too few for a test. No shift at a vacancy or a hydride was checked.", "series": "XPS shifts: added H atoms in amorphous In–Ga–Zn oxide (In:Ga:Zn = 2:1:1)", "cell": {"name": "cell 7, site 111", "atoms_with_no_defect": "In36 Ga18 Zn18 O99", "side_Å": 13.11, "film's_density_g/cm³": 6.1}, "charge": "+1", "hydrogen_is": "a hydroxyl", "atoms_within_4_Å_of_the_defect_or_described_below,_by_their_numbers_in_this_cell,_xyz_in_Å": "H 171: 0.00 0.00 0.00; O 170: 0.69 0.74 0.07; O 137: -0.98 -1.19 -0.18; Ga 49: 0.45 1.47 -1.75; Zn 61: 1.80 -0.50 1.61; In 23: -0.04 1.88 1.90; Ga 47: -0.09 -2.73 0.10; Zn 58: -1.89 -0.85 -1.84; O 126: 0.79 -0.10 -2.66; O 134: -1.33 1.84 -1.76; O 148: -2.03 1.19 1.65; O 111: 0.58 0.22 3.02; In 1: -2.74 -1.03 1.08; O 159: 0.96 -2.51 1.68; In 12: 2.23 -1.30 -1.84; O 125: 2.99 -1.13 0.19; In 21: -2.66 2.04 -0.16; O 162: -3.31 0.01 -0.72; O 94: 1.32 -3.01 -1.05; O 107: 0.01 3.46 0.46; O 119: -1.69 -1.92 2.78; O 144: 1.61 2.86 -2.03", "atoms": [{"line": "O 1s of atom 170", "is": "a hydroxyl's O", "neighbours_(and_how_many_O_each_metal_has)": "Ga at 1.98 Å (4 O), Zn at 2.26 Å (5 O), In at 2.28 Å (6 O); H at 1.016 Å", "from_the_defect_Å": 1.02, "in_the_perfect_film": "Ga at 1.86 Å (4 O), Zn at 2.04 Å (5 O), In at 2.18 Å (6 O), In at 2.46 Å (6 O)", "moved_from_there_Å": 0.46, "initial-state_shift_in_r²SCAN_eV": 0.88, "of_which_the_change_from_the_perfect_film_eV": 1.25, "shift_with_the_hole_eV": {"r²SCAN": 1.42, "LAK": 1.56, "HSE06": 1.44}}, {"line": "Ga 2p of atom 49", "is": "the most changed metal within 4 Å", "neighbours": "O at 1.82, 1.83, 1.85 and 1.98 Å; nearest metal In at 3.09 Å", "from_the_defect_Å": 2.33, "in_the_perfect_film": "O at 1.84, 1.86, 1.86 and 1.87 Å; nearest metal In at 2.94 Å", "moved_from_there_Å": 0.17, "initial-state_shift_in_r²SCAN_eV": 0.31, "of_which_the_change_from_the_perfect_film_eV": 0.45, "shift_with_the_hole_eV": {"r²SCAN": 0.33, "LAK": 0.35, "HSE06": 0.36}}], "other_atoms_within_4_Å": {"columns": "the atom (and its neighbours), its distance from the defect in Å, its initial-state shift in r²SCAN, and the change in that from the perfect film, in eV", "rows": ["O 137 (InGaZn) 1.55 0.52 0.49", "Zn 61 (5 O) 2.46 0.41 0.38", "In 23 (6 O) 2.67 -0.08 0.22", "Ga 47 (4 O) 2.73 0.10 0.23", "Zn 58 (4 O) 2.77 0.23 0.10", "O 126 (In2Ga) 2.78 0.33 0.08", "O 134 (In2Ga) 2.87 0.05 0.04", "O 148 (In3Zn) 2.87 0.17 0.06", "O 111 (In3Zn) 3.09 0.21 0.15", "In 1 (6 O) 3.12 -0.34 0.10", "O 159 (InGa2Zn) 3.17 0.75 0.22", "In 12 (5 O) 3.17 0.41 0.08", "O 125 (In3Zn) 3.20 0.22 0.12", "In 21 (5 O) 3.36 -0.08 0.03", "O 162 (In3Zn) 3.39 -0.33 0.09", "O 94 (In2Ga, was In3Ga) 3.45 0.10 0.06", "O 107 (In3) 3.49 -0.15 0.26", "O 119 (In2GaZn) 3.78 0.30 0.07", "O 144 (In2Ga) 3.86 0.36 0.33"]}, "initial-state_shifts_in_r²SCAN_of_the_cell's_98_O_other_than_a_hydroxyl's": {"mean_change_from_the_perfect_film_of_the_12_within_4_Å_eV": 0.16, "greatest_eV": {"here": 0.9, "at_the_same_sites_in_the_perfect_film": 0.89}, "number_over_+0.8_eV": {"here": 3, "at_the_same_sites_in_the_perfect_film": 2}}, "rough_addition_to_the_shifts_beside_the_defect_if_it_were_alone,_with_no_background_or_free_carriers,_as_a_point_charge_in_the_film's_calculated_static_permittivity_eV": 0.18, "mean_seconds_for_one_hole_on_16_vCPUs,_with_the_last_two_starting_from_r²SCAN's_orbitals": {"the start in PBEsol": 285, "r²SCAN": 452, "LAK": 610, "HSE06": 2578}, "run_times": ["r²SCAN ground state, with core levels and field gradients, in VASP, 2 runs (171 to 172 atoms): 644 to 897 s each on 16 vCPUs (AMD EPYC, Intel Xeon).", "single points with a core hole in r²SCAN, then LAK, then HSE06, in VASP, 2 runs (172 atoms): 3,868 to 3,986 s each on 16 vCPUs (AMD EPYC, Intel Xeon).", "LAK ground state, with core levels and field gradients, in VASP (172 atoms): 663 s on 16 vCPUs (Intel Xeon).", "HSE06 ground state, with core levels and field gradients, in VASP (172 atoms): 4,189 s on 16 vCPUs (AMD EPYC)."]}